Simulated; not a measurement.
{"formula": "ZnTe", "space_group": "P6_3mc", "property": "point defect", "of": {"defect": "F on Te's site"}, "method": {"name": "r²SCAN+rVV10 supercell at one k-point, searched from several starting structures in PBEsol, corrected for its size, and set against HSE06's band edges", "program": "VASP 6.6.1, with our DFT code for the band edges and the permittivity, and pydefect 0.10.1 for the correction", "known_error": "Twenty donors' levels were 0.15 eV from measured ones on average, but the seven deeper than 0.1 eV were 0.4 off and the worst 1.4; formation energies were 0.5 eV off for Schottky and Frenkel pairs, nearly all in halides, and a like calculation of neutral oxygen vacancies was 0.8 eV off."}, "notes": ["Charges from +1 to −1 were calculated, in a supercell of 48 atoms whose images lie 11.1 Å apart. There, at one mean-value k-point, away from Γ, VASP relaxed twelve defect structures with PBEsol, and then, with r²SCAN+rVV10, the best at each charge that the defect held. A relaxation stops, often at its first step in the second functional, once it is predicted to gain under 4 meV more in the first or 8 meV in the second, and that gain is counted. One that runs out of steps may have up to 50 meV left. The size correction (after Kumagai and Oba) uses a static permittivity of 9.8 to 10.3 by axis.", "F₂ is taken as no richer than at 1000 K and 1 bar, and all else is at 0 K.", "Only the nearest neighbours are listed, so longer bonds may be left out.", "The remaining notes are on the crystal's structure and ground state.", "A real form can lie above another if it is made at high pressure or temperature. DFT can also misrank two forms, as r²SCAN puts rutile above anatase, and hcp Co above bcc.", "The gap in r²SCAN+rVV10 is typically 20 to 30% too narrow, by our tests.", "With spin–orbit coupling a gap in r²SCAN+rVV10 is usually too narrow, so it needn't be nearer the real one than the gap without."], "values": {"host_band_gap_eV": 2.34, "stable_charges": [1, -1], "transition_levels": [{"charges": "+1/-1", "above_valence_band_eV": 1.21, "below_conduction_band_eV": 1.13}], "formation_energy_with_fermi_level_at_valence_band_top_eV": {"+1": 0.85, "0": 2.58, "-1": 3.28}, "formation_energy_with_fermi_level_in_mid_gap_eV": 2.03, "growth_for_these_energies": {"favours_the_defect": "most", "chemical_potentials_from_elements_at_0_K_eV": {"F": -3.93, "Te": -1.06}, "in_equilibrium_with": ["elemental Zn", "solid ZnF₂ from the Materials Project"]}}, "structure": {"cell": {"a": 4.288, "c": 7.065}, "sites": [["Zn", "2b", "1/3", "2/3", 0], ["Te", "2b", "1/3", "2/3", 0.3732]], "relaxed_in": "r²SCAN+rVV10", "starting_structure": "a measured one from the Crystallography Open Database"}, "ground_state": {"method": "r²SCAN+rVV10", "program": "our DFT code", "energy_above_hull_meV_per_atom": 6, "magnetic_order": "none"}, "notes_on_the_results": {"notes": ["Aligned by the mean electrostatic potential, HSE06's valence-band top lies 0.25 eV below r²SCAN+rVV10's, and its conduction-band bottom 0.21 eV above r²SCAN+rVV10's, whose gap is 1.88 eV with the supercell's settings. These values leave out spin–orbit coupling, which narrows the ground state's gap by 0.28 eV. Unless it is said below, a deep level stays put while those edges move, so its depth changes by that edge's shift.", "The level (+1/−1) takes more than one electron at once (negative U), and there the charge 0 lies 0.51 eV higher.", "At a charge of +1, it has 2 Zn at 2.00 Å, where Te had 4 Zn at 2.63 Å (of which 2 Zn are now 3.72 to 3.83 Å away), and lies 0.9 Å off the site. At a charge of −1, it has 2 Zn at 2.01 Å, where Te had 4 Zn at 2.63 Å (of which 2 Zn are now 2.92 to 3.16 Å away), and lies 1.2 Å off the site, and one Zn atom has moved 1.4 Å off its site.", "The remaining notes are on the crystal's structure and ground state.", "The crystal lies 6 meV per atom above another structure of this formula, a measured one (COD 1540181) in space group F-43m."]}, "run_times": {"this_property": ["Our DFT code, r²SCAN single point, 2 runs (4 atoms): 5 s (108 k-points) and 8 s (486 k-points) on 4 vCPUs (AMD EPYC).", "Our DFT code, r²SCAN single point with band energies, 3 runs (4 atoms): from 5 s (108 k-points, bands at 3 k-points) to 9 s (108 k-points, bands at 64 k-points) on 4 vCPUs (AMD EPYC), summing to 21 s.", "Our DFT code, HSE06 single point with band energies (4 atoms, 108 k-points, bands at 2 k-points): 36 s on 16 vCPUs (AMD EPYC).", "Our DFT code, r²SCAN DFPT Γ-point phonons, permittivity and Born charges with their ground state (4 atoms, 196 k-points, 600-point k-mesh for the density and further k-points of its own for the field's response): 79 s on 4 vCPUs (AMD EPYC).", "pydefect, finite-size charge corrections, 11 runs: 2 to 3 s each on 4 vCPUs (AMD EPYC), summing to 27 s.", "Its runs, timed or not, include those on the perfect crystal, and any on an element, but not those behind its hull of competing phases."]}}